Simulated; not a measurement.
{"formula": "LuTeCl", "space_group": "Pmmn", "property": "one free layer's structure and bands, and the energy to peel it off the crystal", "method": {"name": "r²SCAN+rVV10, with HSE06 for the gap that is marked so", "program": "dft", "known_error": "In our tests its exfoliation energies lay within the wide scatter of measurements for three crystals and 35% under the one measurement for a fourth, the gaps of 11 monolayers were on average a fifth narrower than tunnelling spectra give on a substrate (which itself narrows them), and the ionisation energies of three dichalcogenides were within 0.15 eV of the usual values on a substrate, so that with the narrow gaps their affinities came out 0.4 to 0.6 eV too large, while wide-gap BN's ionisation energy was 1.5 eV too small. Those tests were all without HSE06."}, "notes": ["X lies along the layer's a, and Y along its b.", "The layer's other figures leave out spin–orbit coupling.", "The shortest contact between the crystal's layers is Te–Cl.", "The layer was relaxed with about 14 Å of vacuum between its images, keeping its symmetry, and wasn't tested for distortions or unstable vibrations. Its cell is converged to about 0.3% by its stress, with any steps made between relaxations in fixed cells.", "The space group and the ground state are the bulk crystal's, as are the sizes of the errors in the later notes, though their warnings about the method hold for the layer too.", "The remaining notes are on the crystal's structure and ground state.", "The gap in r²SCAN+rVV10 is typically 20 to 30% too narrow, by our tests."], "caution": "Some of these results are doubtful; see the notes after them.", "values": {"exfoliation_energy_meV_per_Å2": 11.9, "exfoliation_energy_meV_per_atom": 48, "exfoliation_energy_from_a_better_stacking_meV_per_Å2": 12.9, "layer_band_gap_eV": 1.49, "layer_gap_is_direct": false, "layer_least_direct_gap_eV": 1.85, "layer_valence_top_at": "Γ", "layer_conduction_bottom_at": "a point near X", "layer_band_gap_hse06_eV": 1.89, "layer_band_gap_with_spin_orbit_eV": 1.41, "layer_ionisation_energy_eV": 5.35, "layer_electron_affinity_eV": 3.87, "layer_magnetic_order": "none", "layer_thickness_between_outermost_nuclei_Å": 5.58, "layer_strain_when_freed_percent": {"least": 0.2, "greatest": 0.3}, "layer_spacing_in_the_crystal_Å": 7.77, "shortest_contact_between_layers_Å": 3.88}, "structure": {"free_layer": {"layer_group_in_its_standard_setting": "pmmn", "cell": {"a": 4.046, "b": 5.973, "gamma": 90.0}, "columns": ["element", "x", "y", "height_Å"], "atoms": [["Lu", 0.75, 0.75, -1.151], ["Lu", 0.25, 0.25, 1.151], ["Te", 0.75, 0.25, -1.093], ["Te", 0.25, 0.75, 1.093], ["Cl", 0.25, 0.75, -2.79], ["Cl", 0.75, 0.25, 2.79]], "relaxed_in": "r²SCAN+rVV10"}, "bulk_crystal": {"origin_choice": 2, "cell": {"a": 4.04, "b": 5.956, "c": 7.769}, "sites": [["Lu", "2a", 0.25, 0.25, 0.1518], ["Te", "2b", 0.25, 0.75, 0.1373], ["Cl", "2b", 0.25, 0.75, 0.6363]], "relaxed_in": "r²SCAN+rVV10", "starting_structure": "a guess, made by putting other elements into a structure that a learned potential had relaxed, and scaling its cell"}}, "ground_state": {"method": "r²SCAN+rVV10", "program": "dft", "energy_above_hull_meV_per_atom": 40, "magnetic_order": "none"}, "notes_on_the_results": {"notes": ["By an estimate from runs of rigid layers, the crystal would gain 1.0 meV/Å² by sliding its layers to another stacking.", "Where the edges lie is less sure than the gap, since other valleys may come close.", "In HSE06, by the DFT code, at the same positions and without spin–orbit coupling, the layer's gap is 1.89 eV, indirect by 0.37 eV. The crystal's gap in HSE06 is 1.79 eV.", "In the DFT code's r²SCAN+rVV10, the layer's gap is 1.41 eV with spin–orbit coupling and 1.49 eV without."]}, "run_times": {"this_property": ["r²SCAN+rVV10 single point, 28 runs (6 atoms): from 8 s to 26 s (both of those: 96 k-points) on 4 vCPUs (Intel Xeon), summing to 7.3 min.", "r²SCAN+rVV10 relaxation in a fixed cell, 4 runs (6 atoms, 24 k-points, cell with vacuum, 4 steps): 11 to 18 s each on 4 vCPUs (Intel Xeon), summing to 57 s.", "r²SCAN+rVV10 single point with band energies, 6 runs (6 atoms, cell with vacuum): from 20 s (20 k-points, bands at 20 k-points) to 42 s (24 k-points, bands at 43 k-points) on 4 vCPUs (Intel Xeon), summing to 3.1 min.", "HSE06 single point with band energies (6 atoms, 30 k-points, bands at 1 k-point): 12 s on 32 vCPUs (Intel Xeon).", "HSE06 single point with band energies (6 atoms, 108 k-points, bands at 1 k-point): 26 s on 16 vCPUs (Intel Xeon).", "r²SCAN+rVV10+SOC single point with band energies (6 atoms, 18 k-points, bands at 15 k-points, cell with vacuum): 12 s on 16 vCPUs (Intel Xeon).", "Together these used 62 vCPU-minutes."]}}